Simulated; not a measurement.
{"formula": "Ti2O2(PO4)", "space_group": "C2/m", "property": "magnetic ordering temperature, exchange couplings and magnons", "method": {"name": "r²SCAN+U (U = 1.4 eV on Ti) fit to collinear orders' energies, with a classical Monte Carlo", "program": "The DFT code and UppASD 6.0.2", "known_error": "On oxides and fluorides with a U it was mostly too low, and came within a quarter of the measured ordering temperature for 7 of 9 in our first test but only 1 of 11 in a second, where it gave 0.1 to 2 times the measured one, and it was far too high for a ferromagnetic iodide."}, "notes": ["These values belong to the calculated collinear order, which may well not be the real one, and another order would have others.", "The couplings are from the energies of collinear orders, with the relaxed crystal held. 16 runs were made, in cells of up to 36 atoms. The k-meshes have 16 to 32 points.", "The magnons are from linear spin-wave theory without anisotropy.", "The Curie–Weiss temperature is much rougher than an ordering temperature, and can have the wrong sign where couplings compete.", "A coupling's neighbours are the number of such pairs that an atom of its first site has, on average.", "With the same couplings, quantum spins S would have mean-field and Curie–Weiss temperatures (S + 1)/S times as large as these classical ones.", "With a U the couplings and magnons may still be too strong. Classical spins order too low, which can hide that in the temperature.", "An element's sites are numbered as they come in the structure.", "The remaining notes are on the crystal's structure and ground state.", "r²SCAN+U can choose the wrong magnetic order, or give one to a crystal that really has none.", "A U can give moments to a compound with one d electron that really has none, as it does the metal SrVO₃, and VO₂, whose ions really pair.", "With a U, an order of the d orbitals can distort a crystal far more than it really does."], "caution": "Some of these results are doubtful; see the notes after them.", "structure": {"cell": {"a": 13.287, "b": 9.515, "c": 5.878, "beta": 111.33}, "sites": [["Ti", "4i", 0.1531, 0, 0.3485], ["Ti", "4i", 0.3249, 0, 0.9905], ["P", "4g", 0, 0.2478, 0], ["O", "4i", 0.2356, 0, 0.6822], ["O", "4i", 0.2525, 0, 0.1867], ["O", "8j", 0.0558, 0.1576, 0.2256], ["O", "8j", 0.0832, 0.3419, 0.9472]], "relaxed_in": "r²SCAN+U (U = 1.4 eV on Ti)", "starting_structure": "a calculated one from the Alexandria database"}, "values": {"neel_temperature_K": null, "mean_field_temperature_K": 17, "curie_weiss_temperature_K": 15, "model_keeps_the_order": true, "magnon_bandwidth_meV": 17, "fastest_magnon_speed_km_per_s": 1.7, "slowest_magnon_speed_km_per_s": 0.19, "mean_spins_with_what_they_induce_μB": {"Ti1": 1.0}, "chief_couplings": [{"pair": "Ti1–Ti1", "distance_Å": 4.61, "neighbours": 1, "spins": "opposed", "J_meV": -0.27}, {"pair": "Ti1–Ti1", "distance_Å": 5.39, "neighbours": 2, "spins": "opposed", "J_meV": -0.07}, {"pair": "Ti1–Ti1", "distance_Å": 5.88, "neighbours": 2, "spins": "parallel", "J_meV": 2.02}, {"pair": "Ti1–Ti1", "distance_Å": 7.33, "neighbours": 2, "spins": "opposed", "J_meV": 0.09}, {"pair": "Ti1–Ti1", "distance_Å": 8.17, "neighbours": 4, "spins": "parallel", "J_meV": 0.03}]}, "ground_state": {"method": "r²SCAN+U", "program": "dft", "energy_above_hull_meV_per_atom": 168, "magnetic_order": "antiferromagnetic", "kind_of_order_is_decided_in_this_method": false}, "notes_on_the_results": {"notes": ["They are fitted to E = −Σ J e·e over pairs of unit vectors, so a positive J favours parallel spins. There are 7 couplings, out to 8.5 Å, which take in those of longer bonds. Of the couplings, 2 are too small to tell from none, and taken as none. The fit misses the energies by 0.01 meV per spin, where those energies span 4.6 meV per spin.", "All of one atom's couplings add up to: Ti1 +4.39 meV. In such a sum each counts as positive where it favours this order. In the model, parallel spins lie 0.21 meV per spin above this order, with the structure held.", "In the model this order is stable against every small turn, so no spiral, canting or other order lies lower.", "In a classical Monte Carlo (UppASD) it orders at 4.8 K, against 17 K in mean field. Its couplings of over a twentieth of the strongest join the spins only into chains. The Monte Carlo's figure then rests on what little holds the order together, and on the shape of the sample that was simulated, so it isn't given as a value. Whether and where the real crystal orders would also depend on quantum fluctuations and on the anisotropy, which is left out.", "The remaining notes are on the crystal's structure and ground state.", "The crystal's relaxation began in space group Ibam with 18 atoms in the primitive cell, and didn't keep that symmetry.", "The magnetic order is undecided, since the lowest states are too close to rank with confidence.", "The gap depends on the order: in r²SCAN+U and on the same k-points, another state, with a net moment of 1.0 μB per formula unit, has a gap that is 0.14 eV narrower."]}, "run_times": {"this_property": ["r²SCAN+U single point, 2 runs (18 atoms, 32 k-points, spin-polarised): 21 to 35 s each on 4 vCPUs (AMD EPYC).", "r²SCAN+U single point, 14 runs (36 atoms, spin-polarised): from 13 s to 27 s (both of those: 16 k-points) on 16 vCPUs, summing to 4.4 min.", "UppASD, classical Heisenberg Monte Carlo temperature scan with the model's ground state and spin waves (2 spins and 11 couplings per cell, supercells of some thousands of spins): 24 s on 16 vCPUs (AMD EPYC).", "Together these used 80 vCPU-minutes."]}}